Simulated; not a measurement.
{"subject": "A step of wet etching: the Si–O bond of Si(OSiH₃)₂(CH₃)–OSiH₃, attacked in water by HO₂⁻, keeping its O–O bond, with 3 further water molecules", "context": "The cluster is a free molecule that stands for one site of a low-k organosilicate, with no lattice to hold it. The etchant is met in the SC-1 clean. Clusters and etchants are crossed systematically, so this needn't be a workable etch, and one step's rate isn't a film's etch rate.", "cluster_smiles": "C[Si:1](O[SiH3])(O[SiH3])[O:2][SiH3]", "etchant_smiles": "[O-:3]O", "numbered_atoms": "1 is the centre, 2 leaves it, and 3 or an atom like it attacks. Protons on N, O, S and halogens are free to move, so the names are of the starting forms.", "total_charge": -1, "method": {"search": "A learned potential (OrbMol-v2), with a correction for the solvent that we fitted to DFT, searched at random for the complexes, intermediates and saddles, with protons passing directly or by way of the other molecules. It kept only paths on which the named etchant breaks the named bond, though a water may bind the centre too, and which leave the cluster's other bonds whole. So an attack by another of the molecules, on another bond or on a capping group may be faster. Most of that search ran on a quicker network that we taught to copy the potential, which then refined the lowest. All structures are closed shells, so no path by way of radicals, or of the solid's own electrons and holes, was searched.", "structures_and_vibrations": "B3LYP-D4 in PySCF, in a C-PCM continuum of water with SMD's radii (but at least 2 Å for metals), then converged the lowest candidates, followed each saddle downhill to both its ends by relaxations in short steps, and gave the vibrations, by differences of its forces. Its basis is def2-SVP on H to F, and def2-TZVP on heavier atoms without the main groups' f functions, with diffuse functions on N, chalcogens and halogens. Every structure, vibration and energy here is from DFT or beyond. ", "energies": "Final energies are single points by PySCF, in the def2-TZVPD basis with density fitting, in SMD's continuum of water at 25 °C, with SMD18's radii for Br and I and at least 2 Å for each metal. Elements past Kr have def2's scalar-relativistic core potentials, and there is no other relativity, no spin–orbit coupling and no counterpoise correction. The second continuum is C-PCM, with 1.2 times the van der Waals radii (1.32 Å for H, and at least 2.4 Å for metals) and no surface tensions. The values in a vacuum are on the same structures. There most ions with two or more negative charges don't bind their last electrons, which only the basis holds in. CCSD(T) is a composite estimate of its basis limit in a vacuum, with ωB97M-V's solvation energy added: Hartree–Fock in quadruple zeta, MP2's correlation extrapolated from triple and quadruple zeta (both by PySCF), and Psi4's DLPNO-CCSD(T) less its local MP2 in triple zeta, with its normal cut-offs, but for a tight one on pairs and looser ones on triples. The bases are jun-cc-pV(n+d)Z for H, B to F and Al to Cl, cc-pwCVnZ for the d block, and aug-cc-pwCVnZ less its highest diffuse shell for the heavier p block, with core potentials from Cu on. The d block's outer cores and the heavier p block's d shells are correlated, and other cores are frozen. On 14 small reactions of ours, the local approximation was 0.014 eV (0.6% of their mean size) from canonical CCSD(T) on average, and at most 0.04 eV (3%), and bound every complex a little too weakly.", "charges_and_bond_orders": "Charges, Wiberg's bond orders (both in intrinsic atomic orbitals) and frontier levels are ωB97M-V's in SMD. Atoms are numbered by their lines in that point's own structure, and angles are in degrees.", "free_energies": "A free energy adds to each method's energy the zero-point and thermal terms of a rigid rotor and harmonic oscillator, with Grimme's free-rotor entropy for soft modes, at 1 mol/L. Each state is the lowest arrangement that was found for it, with no symmetry number or entropy of conformers, so values are for one bond. Changes of conformer and of hydrogen bonds, the moves of protons away from an intermediate's centre or within the reactants' and products' complexes, and a metal's uptake of water are all taken to be fast.", "barriers_and_rates": "The barrier is the largest rise in free energy along the path, from the separate reactants, their complex, or any intermediate that is reached before that rise's top. B3LYP-D4, with estimated thermal terms, judges which minima off the path are so reached. But where such a minimum seemed deep enough to raise the barrier, and its way in lay within about 30 kJ/mol of that top, ωB97M-V at 25 °C settles it for all methods. Every method's barrier is along the path that is lowest by ωB97M-V, which needn't be its own lowest. Rates are Eyring's, with no tunnelling or recrossing. The continuum is that of pure water at 25 °C at every temperature, which is a rough stand-in for a hot or concentrated bath, and its own entropy is counted in the energy. Bringing molecules together costs a gas's entropy here, so a barrier from the separate reactants probably grows too fast with temperature, by roughly 15 kJ/mol in 100 K, and these rates give no reliable activation energy."}, "known_errors": "These calculations missed their check against measurements, in every method. On 31 measured rates of molecules in water, ωB97M-V's barriers are 13 kJ/mol (17%) off on average, which is over a hundredfold in rate. It orders 49 of 53 clearly different pairs of molecules' rates rightly, but its differences are about as far off as the measured ones are large. Against 19 etch rates of Si, Ge and their compounds, each taken as one site's barrier, it's 27 kJ/mol (30%) off, and orders only 16 of 21 clear pairs rightly, so it doesn't predict selectivities. Its 22 activation energies are 30 kJ/mol (51%) too low on average. No molecule tested an oxidation, fluoride's attack on Si, or any bond of Si or Ge but Si–O, and nothing tested HfO₂, ZrO₂, a low-k film or any III–V compound but AlN. For Si–O bonds, ωB97M-V's barriers are 13 kJ/mol (19%) too high on average for four methylsiloxanes with H₃O⁺ and OH⁻, but 30 (30%) too low against six etch rates of silica. In our own tests, three new searches in place of the one, with an earlier and less thorough way of following them up, moved 102 barriers by 4 kJ/mol (6%) on average, 13 of them by over 10, and by at most 26. Converging and vibrating the structures again in a triple-zeta basis on every atom moved 21 smaller cases' barriers by 1.2 kJ/mol (1.4%) on average, and by at most 4. The forces leave out the grid's response. Adding it, on a finer grid, moved 34 structures' free energies by 0.3 kJ/mol on average (0.4% of a typical barrier), and by at most 3.", "separate_reactants": {"about": "The zero of every level is the cluster alone at 1 mol/L, and the etchant together with its waters at 1 mol/L, each in the continuum. The etchant's waters are arranged as in a further search, for forms with fewer hydrogen bonds, whose softer vibrations lower the free energy. ", "cluster": {"centre": "Si2", "centre's_charge": 1.84, "centre's_neighbours": [{"atoms": "Si2–O7", "group": "O(Si), which leaves", "length_ang": 1.637, "bond_order": 0.72, "charge": -1.01, "hydrogen_bonds_accepted": 0}, {"atoms": "Si2–C1", "group": "CH₃", "length_ang": 1.834, "bond_order": 0.82, "charge": -0.93, "angle_from_the_leaving_atom": 111}, {"atoms": "Si2–O3", "group": "O(Si)", "length_ang": 1.637, "bond_order": 0.72, "charge": -1.01, "hydrogen_bonds_accepted": 0, "angle_from_the_leaving_atom": 108}, {"atoms": "Si2–O5", "group": "O(Si)", "length_ang": 1.637, "bond_order": 0.72, "charge": -1.01, "hydrogen_bonds_accepted": 0, "angle_from_the_leaving_atom": 108}], "highest_filled_eV": -10.901, "lowest_empty_eV": 0.839}, "etchant_with_its_waters": {"molecules": "HO₂⁻ + 3 H₂O", "highest_filled_eV": -8.871, "imaginary_modes_counted_as_real_per_cm": ["54i"]}}, "mechanism": "associative: the centre takes a new group, and the bond breaks afterwards", "lowest_path_found": [{"point": "the reactants' complex", "molecules": "Si₄CH₁₂O₃ + HO₂⁻ + 3 H₂O", "free_energy_at_25_C_kJ_per_mol": {"ωB97M-V": 40.3, "PBE0-D3(BJ)": 42.1, "r²SCAN-D4": 36.9, "LC-ωPBE-D3(BJ)": 44.4, "ωB97M-V in C-PCM": 45.0}, "energy_without_thermal_terms_by_ωB97M-V_kJ_per_mol": -31.6, "centre": "Si2", "centre's_charge": 1.83, "centre's_neighbours": [{"atoms": "Si2–O7", "group": "O(Si), which leaves", "length_ang": 1.642, "bond_order": 0.71, "charge": -1.0, "hydrogen_bonds_accepted": 1}, {"atoms": "Si2–C1", "group": "CH₃", "length_ang": 1.837, "bond_order": 0.81, "charge": -0.94, "angle_from_the_leaving_atom": 112}, {"atoms": "Si2–O3", "group": "O(Si)", "length_ang": 1.637, "bond_order": 0.72, "charge": -1.0, "hydrogen_bonds_accepted": 1, "angle_from_the_leaving_atom": 107}, {"atoms": "Si2–O5", "group": "O(Si)", "length_ang": 1.634, "bond_order": 0.73, "charge": -1.0, "hydrogen_bonds_accepted": 1, "angle_from_the_leaving_atom": 107}], "imaginary_modes_counted_as_real_per_cm": ["5i"]}, {"point": "saddle 1", "what": "Between the two ends of its descents, Si2–O10 forms.", "unstable_mode_per_cm": "74i", "that_mode_mostly_changes": ["Si2–O10"], "free_energy_at_25_C_kJ_per_mol": {"ωB97M-V": 57.8, "PBE0-D3(BJ)": 64.7, "r²SCAN-D4": 56.1, "LC-ωPBE-D3(BJ)": 65.4, "ωB97M-V in C-PCM": 60.2}, "energy_without_thermal_terms_by_ωB97M-V_kJ_per_mol": -16.8, "centre": "Si2", "centre's_charge": 1.79, "centre's_neighbours": [{"atoms": "Si2–O7", "group": "O(Si), which leaves", "length_ang": 1.634, "bond_order": 0.73, "charge": -1.0, "hydrogen_bonds_accepted": 0}, {"atoms": "Si2–C1", "group": "CH₃", "length_ang": 1.844, "bond_order": 0.83, "charge": -0.91, "angle_from_the_leaving_atom": 117}, {"atoms": "Si2–O3", "group": "O(Si)", "length_ang": 1.67, "bond_order": 0.66, "charge": -1.02, "hydrogen_bonds_accepted": 0, "angle_from_the_leaving_atom": 102}, {"atoms": "Si2–O5", "group": "O(Si)", "length_ang": 1.669, "bond_order": 0.68, "charge": -0.99, "hydrogen_bonds_accepted": 2, "angle_from_the_leaving_atom": 111}, {"atoms": "Si2–O10", "group": "O(O)", "length_ang": 2.607, "bond_order": 0.12, "charge": -0.54, "hydrogen_bonds_accepted": 2, "angle_from_the_leaving_atom": 81}]}, {"point": "intermediate 1", "what": "an adduct", "molecules": "Si₄CH₁₃O₅⁻ + 3 H₂O", "free_energy_at_25_C_kJ_per_mol": {"ωB97M-V": 32.0, "PBE0-D3(BJ)": 43.1, "r²SCAN-D4": 32.3, "LC-ωPBE-D3(BJ)": 41.2, "ωB97M-V in C-PCM": 28.3}, "energy_without_thermal_terms_by_ωB97M-V_kJ_per_mol": -57.9, "centre": "Si2", "centre's_charge": 1.74, "centre's_neighbours": [{"atoms": "Si2–O7", "group": "O(Si), which leaves", "length_ang": 1.694, "bond_order": 0.65, "charge": -1.0, "hydrogen_bonds_accepted": 0}, {"atoms": "Si2–C1", "group": "CH₃", "length_ang": 1.878, "bond_order": 0.78, "charge": -0.9, "angle_from_the_leaving_atom": 127}, {"atoms": "Si2–O3", "group": "O(Si)", "length_ang": 1.793, "bond_order": 0.5, "charge": -1.01, "hydrogen_bonds_accepted": 1, "angle_from_the_leaving_atom": 90}, {"atoms": "Si2–O5", "group": "O(Si)", "length_ang": 1.67, "bond_order": 0.67, "charge": -1.0, "hydrogen_bonds_accepted": 0, "angle_from_the_leaving_atom": 113}, {"atoms": "Si2–O9", "group": "O(O)", "length_ang": 1.854, "bond_order": 0.47, "charge": -0.54, "hydrogen_bonds_accepted": 1, "angle_from_the_leaving_atom": 87}]}, {"point": "saddle 2", "what": "Between the two ends of its descents, Si2–O7 breaks.", "unstable_mode_per_cm": "140i", "that_mode_mostly_changes": ["Si2–O7"], "free_energy_at_25_C_kJ_per_mol": {"ωB97M-V": 71.0, "PBE0-D3(BJ)": 73.8, "r²SCAN-D4": 66.1, "LC-ωPBE-D3(BJ)": 78.9, "ωB97M-V in C-PCM": 64.4}, "energy_without_thermal_terms_by_ωB97M-V_kJ_per_mol": -10.5, "centre": "Si2", "centre's_charge": 1.76, "centre's_neighbours": [{"atoms": "Si2–O7", "group": "O(Si), which leaves", "length_ang": 2.402, "bond_order": 0.18, "charge": -1.01, "hydrogen_bonds_accepted": 2}, {"atoms": "Si2–C1", "group": "CH₃", "length_ang": 1.848, "bond_order": 0.82, "charge": -0.9, "angle_from_the_leaving_atom": 81}, {"atoms": "Si2–O3", "group": "O(Si)", "length_ang": 1.64, "bond_order": 0.71, "charge": -0.99, "hydrogen_bonds_accepted": 0, "angle_from_the_leaving_atom": 82}, {"atoms": "Si2–O5", "group": "O(Si)", "length_ang": 1.68, "bond_order": 0.65, "charge": -1.02, "hydrogen_bonds_accepted": 0, "angle_from_the_leaving_atom": 172}, {"atoms": "Si2–O10", "group": "O(O)", "length_ang": 1.708, "bond_order": 0.67, "charge": -0.53, "hydrogen_bonds_accepted": 1, "angle_from_the_leaving_atom": 81}]}, {"point": "the products' complex", "molecules": "Si₃CH₁₀O₄ + SiH₃O⁻ + 3 H₂O", "free_energy_at_25_C_kJ_per_mol": {"ωB97M-V": 32.8, "PBE0-D3(BJ)": 33.8, "r²SCAN-D4": 25.0, "LC-ωPBE-D3(BJ)": 41.4, "ωB97M-V in C-PCM": 29.4}, "energy_without_thermal_terms_by_ωB97M-V_kJ_per_mol": -46.3, "centre": "Si2", "centre's_charge": 1.83, "centre's_neighbours": [{"atoms": "Si2–O7", "group": "O(Si), which leaves", "length_ang": 4.093, "bond_order": 0, "charge": -1.02, "hydrogen_bonds_accepted": 3}, {"atoms": "Si2–C1", "group": "CH₃", "length_ang": 1.833, "bond_order": 0.83, "charge": -0.93}, {"atoms": "Si2–O3", "group": "O(Si)", "length_ang": 1.631, "bond_order": 0.74, "charge": -1.01, "hydrogen_bonds_accepted": 0}, {"atoms": "Si2–O5", "group": "O(Si)", "length_ang": 1.627, "bond_order": 0.74, "charge": -1.01, "hydrogen_bonds_accepted": 0}, {"atoms": "Si2–O9", "group": "O(O)", "length_ang": 1.68, "bond_order": 0.67, "charge": -0.55, "hydrogen_bonds_accepted": 1}]}], "barrier": {"at_25_C_kJ_per_mol": {"ωB97M-V": 71.0, "PBE0-D3(BJ)": 73.8, "r²SCAN-D4": 66.1, "LC-ωPBE-D3(BJ)": 78.9, "ωB97M-V in C-PCM": 64.4}, "range_over_the_methods_kJ_per_mol": 14.5, "that_range_as_percent_of_ωB97M-V's_barrier": 20, "by_ωB97M-V_it_runs": "from the separate reactants to saddle 2", "its_parts_by_ωB97M-V_kJ_per_mol": {"energy_in_a_vacuum": -80.8, "the_continuum": 70.3, "zero_point_energy": 14.6, "thermal_enthalpy": -7.0, "minus_T_times_entropy": 73.9}, "the_same_rise_by_the_structures'_B3LYP-D4_kJ_per_mol": 78.7}, "rates": [{"celsius": 25, "barrier_by_ωB97M-V_kJ_per_mol": 71.0, "log10_of_the_rate_per_second_with_1_mol_per_L_of_etchant": {"ωB97M-V": 0.4, "PBE0-D3(BJ)": -0.1, "r²SCAN-D4": 1.2, "LC-ωPBE-D3(BJ)": -1.0, "ωB97M-V in C-PCM": 1.5}, "log10_of_the_dilute_rate_constant_from_the_separate_reactants_by_ωB97M-V_L_per_mol_s": 0.4}, {"celsius": 80, "barrier_by_ωB97M-V_kJ_per_mol": 83.6, "log10_of_the_rate_per_second_with_1_mol_per_L_of_etchant": {"ωB97M-V": 0.5, "PBE0-D3(BJ)": 0.1, "r²SCAN-D4": 1.2, "LC-ωPBE-D3(BJ)": -0.7, "ωB97M-V in C-PCM": 1.5}}], "net_reaction": {"about": "That bond's reaction with the neutral reagent, between separate molecules in the continuum with no explicit water, each at 1 mol/L but for water, which is pure. Against eight measured equilibria, ωB97M-V's net reactions are 28 kJ/mol (109%) too favourable for the four in which HF replaces a borate's OH, and 6 (47%) off on average for the rest.", "smiles": "C[Si](O[SiH3])(O[SiH3])O[SiH3] + OO >> C[Si](OO)(O[SiH3])O[SiH3] + O[SiH3]", "free_energy_at_25_C_kJ_per_mol": {"ωB97M-V": 27.1, "PBE0-D3(BJ)": 31.3, "r²SCAN-D4": 25.3, "LC-ωPBE-D3(BJ)": 33.8, "CCSD(T)": 28.0, "ωB97M-V in C-PCM": 27.6}, "energy_without_thermal_terms_by_ωB97M-V_kJ_per_mol": 27.6}, "other_saddles_or_held_points": {"about": "These are the structures' own B3LYP-D4 energies, with no thermal terms, above the reactants' complex. None is on the paths above.", "list": [{"between": ["intermediate 1", "a side reaction's product"], "is_a_saddle": true, "energy_kJ_per_mol": 15.7, "changing_bonds_ang": ["Si–O 2.45", "Si–O 2.86"]}]}, "starts_in_the_search": 8651, "series": ["Si(OSiH₃)₂R–OSiH₃, in which what changes is the group R on the centre", "Si–OSiH₃, with OSiH₃ or CH₃ on the centre, in which what changes is the number of CH₃ groups on the centre", "Si(OSiH₃)₂(CH₃)–OSiH₃ with each etchant"], "structures_ang": {"the separate cluster": ["C -0.436 2.514 -1.015", "Si -0.142 0.832 -0.345", "O -1.552 0.116 0.077", "Si -2.288 -0.923 1.121", "O 0.814 0.897 0.982", "Si 1.932 0.108 1.898", "O 0.594 -0.116 -1.459", "Si 0.783 -1.652 -2.021", "H 0.515 2.979 -1.320", "H -0.908 3.155 -0.255", "H -1.099 2.469 -1.893", "H -1.984 -0.538 2.520", "H -1.806 -2.304 0.877", "H -3.748 -0.852 0.884", "H 2.375 1.025 2.972", "H 1.325 -1.108 2.493", "H 3.090 -0.284 1.059", "H -0.543 -2.267 -2.273", "H 1.557 -1.586 -3.281", "H 1.519 -2.465 -1.022"], "the reactants' complex": ["C 2.949 0.578 1.337", "Si 1.355 0.290 0.470", "O 0.856 1.612 -0.358", "Si 0.431 3.196 -0.133", "O 1.452 -0.942 -0.599", "Si 2.155 -1.424 -2.017", "O 0.151 -0.086 1.521", "Si -0.119 -0.990 2.886", "O -2.419 0.590 0.311", "O -2.489 -0.397 -0.768", "O -0.886 0.585 -2.611", "O -1.105 -2.562 -0.140", "O -4.999 -1.142 -0.811", "H 2.860 1.419 2.043", "H 3.252 -0.318 1.902", "H 3.745 0.815 0.613", "H -0.364 3.618 -1.306", "H 1.656 4.023 -0.026", "H -0.369 3.330 1.107", "H 2.397 -0.249 -2.885", "H 1.238 -2.376 -2.680", "H 3.443 -2.093 -1.715", "H 0.584 -2.290 2.777", "H -1.577 -1.193 3.009", "H 0.392 -0.249 4.063", "H -1.559 0.393 0.732", "H -1.518 0.206 -1.921", "H -0.175 0.973 -2.077", "H -1.648 -1.742 -0.345", "H -0.191 -2.244 -0.206", "H -4.036 -0.832 -0.806", "H -5.463 -0.501 -1.368"], "saddle 1": ["C -1.633 -0.875 0.678", "Si 0.109 -0.829 0.072", "O 0.349 -2.302 -0.679", "Si -0.365 -3.599 -1.375", "O 0.490 0.193 -1.192", "Si 1.400 -0.118 -2.551", "O 1.286 -0.829 1.204", "Si 2.687 -0.099 1.654", "O 0.677 2.485 0.433", "O -0.271 1.558 1.047", "O -2.491 2.675 0.409", "O -0.217 1.920 3.627", "O -1.841 1.734 -2.105", "H -1.891 -1.904 0.977", "H -2.316 -0.579 -0.134", "H -1.803 -0.208 1.532", "H 0.631 -4.277 -2.238", "H -1.526 -3.181 -2.202", "H -0.838 -4.549 -0.337", "H 1.631 1.191 -3.202", "H 0.663 -1.014 -3.473", "H 2.693 -0.735 -2.178", "H 3.282 0.637 0.513", "H 2.454 0.831 2.783", "H 3.628 -1.157 2.095", "H -1.068 1.225 -1.803", "H -3.204 2.166 0.821", "H -1.621 2.210 0.706", "H -0.188 1.777 2.623", "H 0.607 1.534 3.955", "H -2.191 2.115 -1.264", "H 0.874 2.006 -0.394"], "intermediate 1": ["C 0.718 1.187 -1.542", "Si -0.385 0.412 -0.234", "O 0.762 0.824 1.081", "Si 0.630 1.960 2.248", "O -1.591 1.336 0.459", "Si -3.200 1.606 0.498", "O -0.394 -1.202 0.277", "Si 0.024 -1.919 1.696", "O -1.456 -0.142 -1.642", "O -2.549 -1.008 -1.223", "O 0.179 -1.833 -3.005", "O 3.196 -0.228 0.459", "O 2.490 -2.260 -1.406", "H 1.649 0.609 -1.635", "H 1.000 2.200 -1.213", "H 0.257 1.256 -2.537", "H -0.451 1.670 3.225", "H 0.401 3.320 1.692", "H 1.918 1.985 2.994", "H -3.418 2.858 1.267", "H -3.780 1.789 -0.856", "H -3.916 0.506 1.191", "H -0.513 -3.303 1.640", "H -0.584 -1.232 2.863", "H 1.489 -1.999 1.891", "H -2.082 -1.601 -0.598", "H -0.282 -2.684 -3.047", "H -0.455 -1.221 -2.547", "H 3.672 0.465 -0.021", "H 2.338 0.193 0.722", "H 2.658 -1.512 -0.794", "H 1.675 -2.032 -1.904"], "saddle 2": ["C -0.193 1.776 0.678", "Si 0.768 0.296 0.128", "O 1.550 -0.542 1.302", "Si 2.809 -1.549 1.608", "O 2.020 1.008 -0.737", "Si 3.080 0.566 -1.910", "O -1.142 -0.823 1.061", "Si -1.014 -1.444 2.551", "O -0.531 -1.824 -1.081", "O 0.325 -0.665 -1.213", "O -0.908 0.801 -3.283", "O -3.396 0.333 0.362", "O -3.145 1.771 -1.929", "H -1.070 1.916 0.028", "H 0.435 2.677 0.605", "H -0.553 1.666 1.709", "H 2.643 -2.824 0.868", "H 2.836 -1.817 3.064", "H 4.087 -0.915 1.199", "H 2.477 0.714 -3.257", "H 4.265 1.453 -1.815", "H 3.519 -0.843 -1.735", "H -2.350 -1.892 3.049", "H -0.121 -2.638 2.616", "H -0.503 -0.459 3.548", "H -0.952 -1.611 -0.166", "H -1.696 1.154 -2.810", "H -0.437 0.278 -2.603", "H -4.036 -0.386 0.257", "H -2.537 -0.115 0.637", "H -3.233 1.253 -1.086", "H -2.997 2.685 -1.644"], "the products' complex": ["C 0.853 1.626 2.858", "Si 0.577 0.116 1.854", "O 1.281 -1.206 2.500", "Si 2.077 -2.614 2.182", "O -1.007 -0.190 1.645", "Si -2.165 -1.310 1.304", "O -0.762 -0.017 -2.010", "Si -1.813 -1.014 -2.726", "O 1.292 0.423 0.365", "O 1.123 -0.737 -0.500", "O 0.689 1.660 -3.460", "O 1.346 2.878 -1.042", "O -1.546 2.270 -0.793", "H 1.929 1.832 2.967", "H 0.372 2.497 2.386", "H 0.421 1.492 3.862", "H 2.475 -3.201 3.483", "H 1.186 -3.556 1.464", "H 3.285 -2.348 1.366", "H -2.935 -1.590 2.540", "H -1.541 -2.562 0.816", "H -3.072 -0.760 0.274", "H -1.821 -2.377 -2.114", "H -3.217 -0.507 -2.653", "H -1.512 -1.205 -4.179", "H 0.335 -0.444 -1.118", "H 0.135 0.985 -2.964", "H 1.411 1.153 -3.858", "H 1.203 2.535 -1.955", "H 1.409 2.061 -0.507", "H -1.331 1.401 -1.225", "H -0.675 2.708 -0.762"]}, "run_times": ["search by a learned potential (OrbMol-v2) plus a model of solvation (32 atoms): 856 s on 32 vCPUs (AMD EPYC).", "convergence of saddles, with the descents to their ends, by B3LYP-D4 in C-PCM water, in PySCF, 2 runs (32 atoms): 620 to 1,798 s each on 16 vCPUs (AMD EPYC).", "relaxation of the lowest candidates by B3LYP-D4 in C-PCM water, in PySCF, 3 runs (32 atoms): 711 to 1,169 s each on 16 vCPUs (AMD EPYC, Intel Xeon).", "vibrations by B3LYP-D4 in C-PCM water, in PySCF, 5 runs (32 atoms): 851 to 1,269 s each on 32 vCPUs (AMD EPYC, Intel Xeon).", "search by a learned potential (OrbMol-v2) plus a model of solvation, 3 runs (12 to 20 atoms): 252 to 353 s each on 16 vCPUs (AMD EPYC).", "relaxation of the lowest candidates by B3LYP-D4 in C-PCM water, in PySCF, 2 runs (18 to 20 atoms): 205 to 282 s each on 8 vCPUs (AMD EPYC, Intel Xeon).", "vibrations by B3LYP-D4 in C-PCM water, in PySCF, 2 runs (18 to 20 atoms): 296 to 328 s each on 16 vCPUs (AMD EPYC, Intel Xeon).", "relaxation of the lowest candidates by B3LYP-D4 in C-PCM water, in PySCF, 3 runs (4 to 12 atoms): 17 to 139 s each on 4 vCPUs (AMD EPYC).", "vibrations by B3LYP-D4 in C-PCM water, in PySCF, 3 runs (4 to 12 atoms): 13 to 170 s each on 4 vCPUs (AMD EPYC).", "search by a learned potential (OrbMol-v2) plus a model of solvation, 2 runs (4 to 6 atoms): 18 to 60 s each on 4 vCPUs (AMD EPYC).", "def2-TZVPD single points in PySCF, in four functionals in SMD water, and in ωB97M-V also in C-PCM and a vacuum, 5 runs (32 atoms): 613 to 815 s each on 8 vCPUs (AMD EPYC).", "def2-TZVPD single points in PySCF, in four functionals in SMD water, and in ωB97M-V also in C-PCM and a vacuum, 5 runs (4 to 20 atoms): 22 to 327 s each on 4 vCPUs (AMD EPYC, Intel Xeon)."]}